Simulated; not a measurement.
{"formula": "C16H17ClN2O3", "space_group": "P-1", "property": "refractive index and optical absorption", "method": {"name": "r²SCAN+rVV10 by independent particles, moved to HSE06's gap, without excitons, local fields, phonons or spin–orbit coupling", "program": "dft", "known_error": "In our tests on three crystals of molecules or rare-gas atoms the refractive index was 6 to 9% too high, partly because their relaxed cells are denser than the measured ones."}, "notes": ["Local fields, which are strong in a molecule or a molecular ion, would lower the index most along its bonds, and can halve the birefringence, though they hardly changed a carbonate's.", "The onsets rest on HSE06's gap, which is too narrow in such crystals, and leave out excitons, which lower a real edge and so take back much of that error, or reverse it. In our two tests, that gap lay 0.3 and 0.4 eV above the measured edge of absorption.", "Coordinates of k are in the reciprocal axes of the conventional cell.", "The remaining notes are on the crystal's structure and ground state.", "In a crystal of molecules, the gap in r²SCAN+rVV10 was typically 35 to 45% narrower than by G₀W₀ in our tests."], "caution": "Some of these results are doubtful; see the notes after them.", "values": {"refractive_index_at_long_wavelengths": 1.8, "electronic_permittivity": 3.24, "refractive_index_at_589_nm": 1.86, "refractive_index_at_589_nm_by_polarisation": {"at 31° from b": 1.58, "at 41° from a": 1.94, "at 39° from c": 2.03}, "birefringence_at_long_wavelengths": 0.396, "birefringence_at_589_nm": 0.454, "abbe_number": 16, "onset_of_direct_absorption_at_1_per_μm_eV": 3.09, "onset_above_band_gap_eV": 0.14, "onset_of_direct_absorption_at_10_per_μm_eV": 3.48, "direct_absorption_at_589_nm_per_μm": 0, "efficiency_of_an_ideal_solar_cell_0.5_μm_thick_by_direct_absorption_percent": 2.7}, "structure": {"cell": {"a": 7.117, "b": 8.1, "c": 12.804, "alpha": 87.96, "beta": 80.44, "gamma": 76.37}, "sites": [["C", "2i", 0.0243, 0.2381, 0.4732], ["C", "2i", 0.0302, 0.6164, 0.3574], ["C", "2i", 0.0485, 0.4575, 0.7251], ["C", "2i", 0.0724, 0.0821, 0.3083], ["C", "2i", 0.0962, 0.3056, 0.5541], ["C", "2i", 0.179, 0.7516, 0.5133], ["C", "2i", 0.2317, 0.6032, 0.3463], ["C", "2i", 0.2729, 0.1632, 0.0216], ["C", "2i", 0.3032, 0.6716, 0.4253], ["C", "2i", 0.314, 0.1576, 0.9117], ["C", "2i", 0.3219, 0.6544, 0.9139], ["C", "2i", 0.3571, 0.1391, 0.3794], ["C", "2i", 0.3931, 0.2267, 0.0761], ["C", "2i", 0.406, 0.7275, 0.0883], ["C", "2i", 0.4452, 0.7193, 0.9778], ["C", "2i", 0.4726, 0.2127, 0.8559], ["H", "2i", 0.0107, 0.978, 0.345], ["H", "2i", 0.0412, 0.8297, 0.7275], ["H", "2i", 0.0791, 0.5665, 0.9177], ["H", "2i", 0.1325, 0.5999, 0.0436], ["H", "2i", 0.1483, 0.1193, 0.0628], ["H", "2i", 0.1918, 0.0287, 0.2453], ["H", "2i", 0.2504, 0.3011, 0.5476], ["H", "2i", 0.2405, 0.8019, 0.5735], ["H", "2i", 0.272, 0.5415, 0.7511], ["H", "2i", 0.2825, 0.6856, 0.133], ["H", "2i", 0.3295, 0.5359, 0.2793], ["H", "2i", 0.3619, 0.2373, 0.1615], ["H", "2i", 0.401, 0.2582, 0.387], ["H", "2i", 0.4081, 0.052, 0.442], ["H", "2i", 0.4316, 0.0834, 0.3032], ["H", "2i", 0.4597, 0.6597, 0.4187], ["H", "2i", 0.5001, 0.2096, 0.7702], ["O", "2i", 0.047, 0.5007, 0.1862], ["O", "2i", 0.2283, 0.4761, 0.6961], ["O", "2i", 0.366, 0.6472, 0.8152], ["N", "2i", 0.1473, 0.1689, 0.3834], ["N", "2i", 0.1641, 0.6062, 0.9638], ["Cl", "2i", 0.1651, 0.078, 0.8423]], "relaxed_in": "r²SCAN+rVV10", "starting_structure": "a measured one from the Crystallography Open Database"}, "ground_state": {"method": "r²SCAN+rVV10", "program": "dft", "energy_above_hull_meV_per_atom": 191, "magnetic_order": "none"}, "notes_on_the_results": {"notes": ["Every transition is moved up by 0.78 eV, which makes the least direct gap 3.04 eV, as in HSE06. The band gap in HSE06 is 2.95 eV, and without phonons nothing is absorbed between the two.", "The transition across r²SCAN+rVV10's least direct gap, at a point near k = (0.43, 0.37, 0.15), is weak: its Kane energy 2|p|²/m is 0.01 eV, as a mean over polarisations. The first transition at that point whose mean Kane energy is 1 eV or more lies 1.63 eV higher.", "Some polarisation reaches 1 per μm at 3.07 eV, but from 3.89 to 4.58 eV none does, and only at 4.70 eV do they all. The first polarisation lies at 37° from c and the last at 46° from b, 59° apart. In between, the strongest absorption falls back to 0.01 per μm, at 4.54 eV.", "Up to 10 eV, the mean ε₂, smoothed by 0.1 eV, has peaks of 1.1 at 3.6 eV, 4.4 at 4.8 eV, 3.1 at 6.2 eV and 1.3 at 7.9 eV.", "Sunlight (AM1.5G) offers 2.1 mA/cm² above the band gap of 2.95 eV, of which a film 500 nm thick on a mirror, with no reflection at its front, absorbs 1.1 by direct transitions. With only the radiative loss of a perfect absorber with that gap, a film's efficiency would be 2.7%.", "A weaker band lies below the main absorption, and the onset at 1 per μm may be either's.", "The remaining notes are on the crystal's structure and ground state.", "Its volume ends 6% smaller than in the measured structure from which it began. The calculation leaves out thermal and zero-point expansion."]}, "run_times": {"this_property": ["HSE06 single point with band energies (78 atoms, 12 k-points, bands at 7 k-points): 33 s on 32 vCPUs (AMD EPYC).", "r²SCAN+rVV10 single point with independent-particle optics (78 atoms, 24 k-points, 294 bands, k·p interpolation between the k-points): 59 s on 16 vCPUs (AMD EPYC).", "r²SCAN+rVV10 single point with independent-particle optics (78 atoms, 24 k-points, 1 k-point for the optics, 99 empty bands): 40 s on 16 vCPUs (AMD EPYC).", "Together these used 44 vCPU-minutes."]}}